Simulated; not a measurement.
{"formula": "BaAg5Al7", "space_group": "Imm2", "property": "Bader charges", "method": {"name": "r²SCAN, with Bader's analysis of the density", "program": "our DFT code", "known_error": "In our tests on over 100 crystals, our DFT code's and VASP's mean charges of an element differed by 0.01 e in the median, and by about 0.3 e at most, in perchlorates, where our DFT code's match a calculation with all the electrons."}, "notes": ["Sites are numbered by element in the order of the structure's list, and are given only where an element's atoms differ by 0.05 e or more.", "A Bader charge is not an oxidation state: in a salt it's usually smaller, and in an alloy it also counts how the atoms share the space.", "Our own script averages the atoms' charges, and gives any maximum of the density on a bond between two like atoms of a non-metal or metalloid to those atoms.", "Electrons between the atoms, as in an electride, count as an atom's unless the density has a maximum there."], "values": {"mean_charges_e": {"Ba": 1.09, "Ag": -0.89, "Al": 0.48}, "charges_of_unlike_sites_e": {"Ag1": -0.55, "Ag2": -0.98, "Al1": 0.3, "Al2": 0.3, "Al3": 0.71, "Al4": 0.61, "Al5": 0.42}, "mean_basin_volumes_Å3": {"Ba": 24.7, "Ag": 21.6, "Al": 15.7}}, "structure": {"cell": {"a": 5.495, "b": 9.465, "c": 9.343}, "sites": [["Ba", "2a", 0, 0, 0], ["Ag", "2b", 0, 0.5, 0.2765], ["Ag", "8e", 0.2486, 0.2576, 0.7499], ["Al", "2a", 0, 0, 0.3587], ["Al", "2a", 0, 0, 0.6422], ["Al", "2b", 0, 0.5, 0.7437], ["Al", "4d", 0, 0.2652, 0.4979], ["Al", "4d", 0, 0.3574, 0.0094]], "relaxed_in": "r²SCAN", "starting_structure": "a calculated one from the Alexandria database"}, "ground_state": {"method": "r²SCAN", "program": "our DFT code", "energy_above_hull_meV_per_atom": 28, "magnetic_order": "none"}, "run_times": {"this_property": ["Our DFT code, r²SCAN single point with Bader charges (13 atoms, 360 k-points): 18 s on 16 vCPUs (AMD EPYC)."]}}